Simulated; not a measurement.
{"formula": "Sn2Ta2O7", "space_group": "Fd-3m", "property": "relaxed structure and ground state", "method": {"name": "r²SCAN", "program": "VASP 6.6.1", "in_general": "The crystal is relaxed with density functional theory in VASP, a plane-wave PAW code, using r²SCAN, a meta-GGA functional, with spin. DFT starts from a learned potential's guess (PET-MAD or PET-OMat) where that lies near the starting structure, and from the starting structure too where the guess goes far. A few collinear magnetic orders are tried wherever a moment survives, and the relaxation keeps the starting symmetry unless such an order lowers it. All this is at 0 K, for perfectly ordered crystals, without zero-point energy, spin–orbit coupling, a Hubbard U or long-range dispersion forces. VASP gives the energies, forces and stresses, and our own optimiser moves the atoms and the cell, with the stress corrected for the finite cutoff."}, "structure": {"origin_choice": 2, "cell": {"a": 10.635}, "sites": [["Sn", "16c", 0, 0, 0], ["Ta", "16d", 0.5, 0.5, 0.5], ["O", "8a", 0.125, 0.125, 0.125], ["O", "48f", 0.4377, 0.125, 0.125]], "relaxed_in": "r²SCAN", "starting_structure": "a calculated one from the Materials Project", "before_relaxation": {"space_group": "Fd-3m", "origin_choice": 2, "cell": {"a": 10.729}, "sites": [["Sn", "16c", 0, 0, 0], ["Ta", "16d", 0.5, 0.5, 0.5], ["O", "8a", 0.125, 0.125, 0.125], ["O", "48f", 0.438, 0.125, 0.125]]}}, "values": {"volume_Å3_per_atom": 13.67, "density_g_per_cm3": 7.86, "formation_energy_eV_per_atom": -2.373, "cohesive_energy_eV_per_atom": 6.18, "band_gap_eV": 1.65, "least_direct_gap_eV": 1.8, "magnetic_order": "none"}, "notes_on_the_results": {"notes": ["Relaxed Sn₂Ta₂O₇: space group Fd-3m, 22 atoms in the primitive cell, 13.67 Å³ per atom, 7.86 g/cm³", "Neighbours: Sn has 8 O (2 at 2.30 and 6 at 2.74 Å, the nearest two 180° apart). Ta has 6 O at 1.99 Å [TaO₆ octahedron]. O1 has 4 Sn at 2.30 Å. O2 has 2 Ta at 1.99 Å (141° apart) and 2 Sn at 2.74 Å. The shortest Sn–Sn distance is 3.76 Å, Sn–Ta 3.76 Å and Ta–Ta 3.76 Å.", "Formation energy: −2.373 eV per atom, from grey Sn (space group Fd-3m), bcc Ta (space group Im-3m) and O₂ molecules.", "Magnetism: no moments survive from a start with parallel spins.", "Band gap (r²SCAN): 1.65 eV, indirect, from L to Γ. The least direct gap is 1.80 eV, at L."]}, "run_times": {"this_calculation": ["VASP, r²SCAN single point, 2 runs (22 atoms): 4.5 min (16 k-points, spin-polarised, light settings) and 5.3 min (4×4×4 k-mesh) on 4 vCPUs (AMD EPYC).", "The learned potential PET-OMat, finite-difference Hessian to precondition DFT's relaxation (22 atoms): 12 s on 4 vCPUs (Intel Xeon).", "VASP, r²SCAN relaxation (22 atoms, 16 k-points, 2 steps): 11 min on 4 vCPUs (AMD EPYC).", "VASP, r²SCAN single point with band energies (22 atoms, 3×3×3 k-mesh, bands at 28 k-points): 22 min on 4 vCPUs (AMD EPYC).", "Together these used 2.9 vCPU-hours."]}}